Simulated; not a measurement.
{"formula": "RhAu2Bi8", "space_group": "C2/m", "property": "plasma frequency and Fermi velocity", "method": {"name": "r²SCAN+rVV10", "program": "The DFT code and BoltzTraP2 26.3.1", "known_error": "In our tests on 28 metals, its plasma frequencies missed the measured ones by 13% in the median and were mostly too high, most of all in the magnets Fe and FeSn, at 1.7 and 2.6 times the measured."}, "notes": ["BoltzTraP2 interpolated the bands from 1482 irreducible k-points. The sums over the Fermi surface are at 300 K, without spin–orbit coupling. The plasma frequency is Drude's, unscreened. All electrons are taken to have one mean free path λ, which isn't calculated. Correlations that make electrons heavier are left out."], "structure": {"cell": {"a": 10.306, "b": 8.99, "c": 6.893, "beta": 98.6}, "sites": [["Rh", "2a", 0, 0, 0], ["Au", "4i", 0.1407, 0, 0.4148], ["Bi", "4i", 0.271, 0, 0.0696], ["Bi", "4i", 0.3777, 0, 0.6704], ["Bi", "8j", 0.0706, 0.2105, 0.7419]], "relaxed_in": "r²SCAN+rVV10", "starting_structure": "a calculated one from the Alexandria database"}, "values": {"plasma_frequency_eV": 3.43, "rms_fermi_velocity_1e5_m_per_s": 5.3, "resistivity_times_mean_free_path_1e-16_ohm_m2": 23.8, "lowest_plasma_frequency_eV": 3.2, "highest_plasma_frequency_eV": 3.69, "resistivity_times_mean_free_path_along_best_axis_1e-16_ohm_m2": 21.5, "resistivity_times_mean_free_path_along_worst_axis_1e-16_ohm_m2": 26.9}, "ground_state": {"method": "r²SCAN+rVV10", "program": "dft", "energy_above_hull_meV_per_atom": 108, "magnetic_order": "none"}, "notes_on_the_results": {"notes": ["The plasma frequency is 3.69 eV at 18° from the normal to the ab plane, 3.40 along b and 3.20 at 18° from a, with a root mean square of 3.43. On their own k-mesh, these sums have 0.46 states per eV and atom at the Fermi level.", "The resistivity times λ is 21.5 × 10⁻¹⁶ Ω m² at 20° from the normal to the ab plane, 23.8 along b and 26.9 at 11° from [10−1], with a harmonic mean of 23.8.", "The remaining notes are on the crystal's structure and ground state.", "Spin–orbit coupling takes the ground state's density of states at the Fermi level from 0.47 to 0.58 per eV per atom."]}, "run_times": {"this_property": ["r²SCAN+rVV10 single point with band energies, 8 runs (11 atoms, 144 k-points): from 25 s (bands at 78 k-points) to 79 s (bands at 741 k-points) on 16 vCPUs (Intel Xeon), summing to 6.2 min.", "BoltzTraP2, band interpolation and Boltzmann transport, 4 runs (11 atoms, 5 bands): from 3 s (78 irreducible k-points) to 10 s (1,482 irreducible k-points) on 4 vCPUs (AMD EPYC), summing to 23 s.", "Together these used 1.7 vCPU-hours."]}}